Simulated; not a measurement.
{"formula": "Ga3AlSb4", "space_group": "P-43m", "property": "surface energy and band edges", "of": {"face": "(1 0 0)", "termination": "half a plane of Ga, with 2 Sb at 1.52 Å beneath it as cut"}, "method": {"name": "r²SCAN+rVV10 on a slab, with HSE06 for the band edges that are marked so", "program": "dft", "known_error": "In our tests on ten faces, ionisation energies were on average 0.4 eV off in HSE06 and 0.8 in r²SCAN, and up to 1.1 and 1.7 too low (MgO), and seven faces' affinities 0.3 and 0.4 eV off on average, and up to 0.9 and 1.2; the surface energy is untested."}, "notes": ["The band edges are the crystal's own, and leave out the face's states in the gap.", "The cut leaves half of one plane on each side, and a face that ends in a whole plane can have very different values.", "The cut breaks 10.7 Ga–Sb (2.65 Å) bonds per nm², for the two new faces together.", "The slab is bare and stoichiometric. A learned potential (PET-OMat) chose its cut and starting positions, from which r²SCAN+rVV10 relaxed it, with its middle held. A reconstruction may have been missed.", "The remaining notes are on the crystal's structure and ground state.", "Without spin–orbit coupling, a narrow gap in r²SCAN+rVV10 of a compound of Sb, Te, Hg or Tl can be too wide as well as too narrow.", "With spin–orbit coupling a gap in r²SCAN+rVV10 is usually too narrow, so it needn't be nearer the real one than the gap without."], "caution": "Some of these results are doubtful; see the notes after them.", "values": {"surface_energy_J_per_m2": 0.86, "ionisation_energy_eV": 4.56, "electron_affinity_eV": 3.84, "ionisation_energy_hse06_eV": 4.67, "electron_affinity_hse06_eV": 3.61, "gap_at_face_eV": 0.48, "empty_surface_states_below_conduction_bottom_eV": 0.24, "tensile_surface_stress_averaged_over_directions_N_per_m": 0.3, "outer_atoms_move_out_from_slab_middle_A": {"Ga": -1.33}}, "structure": {"cell": {"a": 6.119}, "sites": [["Ga", "3c", 0, 0.5, 0.5], ["Al", "1a", 0, 0, 0], ["Sb", "4e", 0.2507, 0.2507, 0.2507]], "relaxed_in": "r²SCAN+rVV10", "starting_structure": "an ordered model of a disordered alloy, made by putting other elements into a structure from the Materials Project or the Crystallography Open Database and relaxing it with the learned potential PET-OMat", "slab": {"atoms": 32, "thickness_A": 24.5, "surface_cell": {"a": 6.12, "b": 6.12, "gamma": 90.0}}}, "ground_state": {"method": "r²SCAN+rVV10", "program": "dft", "energy_above_hull_meV_per_atom": 2, "magnetic_order": "none"}, "notes_on_the_results": {"notes": ["Relaxing moves Ga atoms by up to 1.3 Å, so the values are of a face that has rearranged, and may no longer end as it was cut.", "The values leave out spin–orbit coupling, which takes the crystal's gap from 0.72 to 0.50 eV, and can move both band edges."]}, "run_times": {"this_property": ["The learned potential PET-OMat, first guess at the structure, which DFT may not use (8 atoms): 7 s on 4 vCPUs (Intel Xeon).", "The learned potential PET-OMat, screening and relaxations of candidate slabs, 3 runs (at most 128 atoms): from 81 s (1 face) to 2.8 min (9 faces) on 16 vCPUs, summing to 5.5 min.", "r²SCAN+rVV10 single point, 19 runs: from 14 s (32 atoms, 6 k-points, cell with vacuum) to 2.5 min (48 atoms, 36 k-points, cell with vacuum) on 16 vCPUs (AMD EPYC), summing to 17 min.", "r²SCAN+rVV10 single point, 6 runs: from 11 s (8 atoms, 150 k-points) to 90 s (8 atoms, 864 k-points) on 4 vCPUs, summing to 3.4 min.", "r²SCAN+rVV10 relaxation in a fixed cell, 10 runs (cell with vacuum): from 12 s (32 atoms, 16 k-points, 2 steps) to 3.0 min (96 atoms, 4 k-points, 8 steps) on 16 vCPUs (AMD EPYC), summing to 11 min.", "r²SCAN+rVV10 single point with band energies, 5 runs (cell with vacuum): from 29 s (32 atoms, 25 k-points, bands at 11 k-points) to 3.5 min (96 atoms, 9 k-points, bands at 12 k-points) on 16 vCPUs (AMD EPYC), summing to 8.6 min.", "r²SCAN+rVV10 single point with band energies (8 atoms, 5×5×5 k-mesh, bands at 1 k-point): 6 s on 4 vCPUs (AMD EPYC).", "HSE06 single point with band energies (8 atoms, 5×5×5 k-mesh, bands at 2 k-points): 36 s on 16 vCPUs (AMD EPYC).", "HSE06 single point, 4 runs (cell with vacuum): from 3.4 min (24 atoms, 9 k-points) to 24 min (32 atoms, 6 k-points) on 16 vCPUs (AMD EPYC), summing to 55 min.", "HSE06 single point (64 atoms, 4 k-points, cell with vacuum): 2.3 h on 32 vCPUs (Intel Xeon).", "Together these used 101 vCPU-hours.", "These runs were for 5 cuts of its faces together."]}}